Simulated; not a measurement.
{"formula": "Ca2PdO4", "space_group": "Pbam", "property": "relaxed structure and formation energy", "method": {"name": "r²SCAN", "program": "dft", "known_error": "On oxides and halides in our tests, it missed measured formation enthalpies by 0.07 eV per atom and volumes by 1% on average. Its competing phases and elements may have used any of our builds. Put on one zero, their energies agreed within 0.13 meV per atom in nine of ten, but about one magnetic run in fifty ended in another state."}, "notes": ["A learned potential took the relaxation's first steps, and DFT finished it. No distortion of lower symmetry was looked for, except any that an order of spins or orbitals brings, so the crystal may be unstable against one.", "The hull is built from a list of measured and predicted phases of these elements, in the same method. Most of those were relaxed by a learned potential and then loosely by DFT, which in a few left the potential's cell as it was.", "In our tests the cohesive energies of 22 transition metals missed by 0.4 eV per atom on average, and a compound carries its elements' errors in proportion.", "A label such as O1 counts that element's sites, in the structure's order.", "The formation energy is relative to fcc Ca, fcc Pd (ferromagnetic in r²SCAN, unlike the real metal; the moments lower that metal by about 10 meV per Pd atom) and O₂ molecules.", "Our list of phases has no other structure of this formula, so none was compared."], "caution": "Some of these results are doubtful; see the notes after them.", "structure": {"cell": {"a": 5.756, "b": 9.422, "c": 3.204}, "sites": [["Ca", "4g", 0.0825, 0.3151, 0], ["Pd", "2b", 0, 0, 0.5], ["O", "4g", 0.213, 0.0488, 0], ["O", "4h", 0.1334, 0.8029, 0.5]], "relaxed_in": "r²SCAN", "before_relaxation": {"source": "a calculated one from the Open Quantum Materials Database", "space_group": "Pbam", "cell": {"a": 5.726, "b": 9.454, "c": 3.222}, "sites": [["Ca", "4g", 0.0813, 0.3155, 0], ["Pd", "2b", 0, 0, 0.5], ["O", "4g", 0.2165, 0.0495, 0], ["O", "4h", 0.1357, 0.8017, 0.5]]}}, "values": {"formation_energy_eV_per_atom": -2.14, "energy_above_hull_meV_per_atom": 0, "cohesive_energy_eV_per_atom": 4.94, "band_gap_eV": 1.07, "gap_is_direct": false, "least_direct_gap_eV": 1.38, "density_g_per_cm3": 4.79, "volume_Å3_per_atom": 12.41, "magnetic_order": "none", "dimensions_of_bonding": 3, "is_polar": false, "nearest_neighbours_Å": {"Pd–O": 2.01, "Ca–O": 2.29}, "neighbours": {"Ca": "7 O at 2.29 to 2.62 Å", "Pd": "6 O (2 at 2.01 and 4 at 2.07 Å) [PdO₆ octahedron, angles 79 to 101°]", "O1": "2 Pd at 2.07 Å (101° apart) and 3 Ca (1 at 2.48, 1 at 2.50 and 1 at 2.62 Å)", "O2": "1 Pd at 2.01 Å and 4 Ca (2 at 2.29 and 2 at 2.31 Å)"}, "shortest_distances_of_other_pairs_Å": {"Ca–Ca": 3.13, "Pd–Pd": 3.2, "Ca–Pd": 3.37}, "lowest_mixture_of_other_formulas": [{"formula": "Ca4PdO6", "space_group": "R-3c", "share_of_atoms": 0.524, "formation_energy_eV_per_atom": -2.54, "structure_is_from": "the Materials Project"}, {"formula": "CaPdO3", "space_group": "P2_1/m", "share_of_atoms": 0.476, "formation_energy_eV_per_atom": -1.692, "structure_is_by_analogy": true}], "energy_above_that_mixture_meV_per_atom": -3}, "notes_on_the_results": {"notes": ["Through its 7 O, Ca shares faces with 2 Ca, edges with 3 Ca and 4 Pd, and corners with 6 Ca and 2 Pd. Through its 6 O, Pd shares edges with 8 Ca and 2 Pd, and corners with 4 Ca.", "The relaxed crystal is itself among the listed phases, one from OQMD.", "No moments survive from a start with parallel spins.", "The band gap is indirect, from Γ to a point near k = (0.47, 0, 0.32). The least direct gap lies at a point near k = (0.4, 0, 0.32). Here k is in the reciprocal axes of the conventional cell.", "In our tests on compounds of Rh, Ir, Pd, Pt or Au with oxygen or a halogen, so narrow a gap in r²SCAN was typically 45 to 65% narrower than HSE06's, which may itself be too wide."]}, "run_times": {"relaxation_and_ground_state": ["The learned potential PET-MAD, first guess at the structure, which DFT may not use (14 atoms): 16 s on 4 vCPUs (AMD EPYC).", "r²SCAN single point, 2 runs (14 atoms): 9 s (210 k-points) and 15 s (60 k-points, spin-polarised) on 4 vCPUs (AMD EPYC).", "r²SCAN relaxation (14 atoms, 60 k-points, 5 steps): 8 s on 4 vCPUs (AMD EPYC).", "r²SCAN single point with band energies (14 atoms, 60 k-points, bands at 91 k-points): 7 s on 16 vCPUs (AMD EPYC).", "r²SCAN single point with band energies, 2 runs (14 atoms, 60 k-points): 7 s (bands at 15 k-points) and 9 s (bands at 10 k-points) on 4 vCPUs.", "Together these used 6.1 vCPU-minutes."]}}